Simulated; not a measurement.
{"formula": "YPdAs2", "space_group": "P4/nmm", "property": "orbital make-up of the electronic states", "method": {"name": "r²SCAN, with Löwdin's projections of the states", "program": "our DFT code", "known_error": "In our tests on 61 crystals, our DFT code and VASP agreed within 0.05 eV on a centre and 1 point on a share nine times in ten, but another choice of orbitals often changes a share by 10 to 60% of itself, and typically moves a centre by 0.1 eV, or by 0.3 for an early metal's d and 0.7 for a metal's p."}, "notes": ["Our DFT code projects the states on free atoms' orbitals, made orthogonal by Löwdin's method, and our own script averages over energy, so counts and shares are approximate.", "A shell's centre is the mean energy of the middle 80% of its filled states, over all its element's atoms, and its marks are the means around their 10% and 90% points. Its count includes its share of the bonds, so a formally empty shell has one too.", "Energies are from the Fermi level, and states are counted down to −12 eV, or −17 for Y 4d, As 4s and As 4p. A shell may have gaps between its marks, so its centre is a mean and needn't be a level. Weight in a distant band can pull a mark far out, and the centre too.", "Densities of states are of both spins, and are converged to about 5%, except beside narrow peaks and in dips. Those at the Fermi level are averaged over about 0.1 eV, so beside a steep edge they take in its tail.", "The rest of the states lies in shells that aren't named, such as most elements' outer s, or in no orbital, as between the atoms. Most metals' empty p shells aren't projected on, so their neighbours' counts and shares take in part of that weight.", "The d shell of Y is wide enough to take in part of the neighbours' states, so its weight in the filled states and at the Fermi level can be too high."], "structure": {"origin_choice": 2, "cell": {"a": 4.031, "c": 9.669}, "sites": [["Y", "2c", 0.25, 0.25, 0.2677], ["Pd", "2a", 0.75, 0.25, 0], ["As", "2b", 0.75, 0.25, 0.5], ["As", "2c", 0.25, 0.25, 0.8369]], "relaxed_in": "r²SCAN", "starting_structure": "a calculated one from the Alexandria database"}, "values": {"filled_shells": {"Y 4d": {"electrons_per_atom": 2.1, "centre_eV": null, "lower_mark_eV": null, "upper_mark_eV": -0.4}, "Pd 4d": {"electrons_per_atom": 9.3, "centre_eV": -3.39, "lower_mark_eV": -5.3, "upper_mark_eV": -1.2}, "As 4s": {"electrons_per_atom": 1.6, "centre_eV": -11.15, "lower_mark_eV": -12.5, "upper_mark_eV": -6.1}, "As 4p": {"electrons_per_atom": 3.5, "centre_eV": -3.34, "lower_mark_eV": -5.8, "upper_mark_eV": -0.8}}, "states_at_the_fermi_level_per_eV_per_atom": 0.73, "mean_states_per_eV_per_atom_in_ranges_from_the_fermi_level": {"−1.5 to 0 eV": 0.52, "−0.3 to 0 eV": 0.77, "0 to 0.3 eV": 0.65, "0 to 1.5 eV": 0.3}, "shares_at_the_fermi_level_percent": {"As 4p": 43, "Pd 4d": 31, "Y 4d": 21, "As 4s": 2, "the rest": 4}, "states_at_the_fermi_level_per_eV_per_atom_of_its_element": {"Y 4d": 0.61, "Pd 4d": 0.89, "As 4s": 0.025, "As 4p": 0.63}}, "ground_state": {"method": "r²SCAN", "program": "our DFT code", "energy_above_hull_meV_per_atom": 126, "magnetic_order": "none"}, "notes_on_the_results": {"notes": ["Part of Y 4d lies far down, among the s bands, which pull its lower mark down to −9.7 eV, and can pull its centre too, which comes out at −3.03 eV, so neither is given as a value.", "Within 1.5 eV of the Fermi level the density of states, per eV and atom and averaged over about 0.1 eV, is highest (0.77) at −0.20 eV. It stays above half of that from −0.97 to +0.47 eV. Within 1.5 eV of the Fermi level it is lowest (0.12) at +1.30 eV."]}, "run_times": {"this_property": ["Our DFT code, r²SCAN single point with density of states (8 atoms, 324 k-points, 1,792-point k-mesh for the density of states): 19 s on 16 vCPUs (AMD EPYC)."]}}